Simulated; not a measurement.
{"formula": "Cs2LiNp3S8", "space_group": "P1", "property": "band gap", "method": {"name": "HSE06, without phonons or spin–orbit coupling", "program": "dft", "known_error": "We have no test on such magnets, and in our tests on four magnetic dioxides of actinides HSE06 missed the measured gap by 0.3 eV on average."}, "notes": ["The least direct gap is taken within one spin.", "Spin–orbit coupling, which is left out, splits a partly filled f shell, and may change this gap markedly.", "Coordinates of k are in the reciprocal axes of the conventional cell.", "The remaining notes are on the crystal's structure and ground state.", "A partly filled 5f shell has several states in r²SCAN, and a calculation can end in one that is up to 0.1 eV per atom above the lowest, with another gap and another ranking of the magnetic orders. An order of the 5f electrons can distort a crystal far more here than it really does: in our tests it strained a cubic one by 3.5%.", "The ground state's moments on neptunium are the spins alone, without the orbital moments that spin–orbit coupling brings. The real moments on neptunium, and their order, may be quite different, or they may vanish.", "r²SCAN puts the filled 5f levels of neptunium too high and the empty ones too low, so the real gap may be much wider than r²SCAN's.", "r²SCAN+rVV10 can choose the wrong magnetic order, or give one to a crystal that really has none."], "values": {"band_gap_eV": 1.38, "gap_type": "indirect", "valence_top_at": "zone-boundary point k = (0, 0.5, −0.5)", "conduction_bottom_at": "zone-boundary point k = (0.5, 0.5, 0.5)", "least_direct_gap_eV": 1.52, "least_direct_gap_at": "zone-boundary point k = (0.5, 0, 0.5)", "band_gap_with_spin_orbit_eV": null}, "structure": {"cell": {"a": 7.929, "b": 7.943, "c": 8.476, "alpha": 89.88, "beta": 76.59, "gamma": 60.14}, "sites": [["Cs", "1a", 0, 0, 0], ["Cs", "1a", 0.3147, 0.3442, 0.0047], ["Li", "1a", 0.1508, 0.4243, 0.5098], ["Np", "1a", 0.1635, 0.9187, 0.4909], ["Np", "1a", 0.6594, 0.4224, 0.4969], ["Np", "1a", 0.6595, 0.9181, 0.4971], ["S", "1a", 0.0369, 0.2271, 0.3259], ["S", "1a", 0.0451, 0.7311, 0.3273], ["S", "1a", 0.2739, 0.1076, 0.6649], ["S", "1a", 0.2817, 0.6169, 0.6663], ["S", "1a", 0.5555, 0.7206, 0.3167], ["S", "1a", 0.5658, 0.2249, 0.3267], ["S", "1a", 0.7498, 0.6164, 0.6683], ["S", "1a", 0.7679, 0.1177, 0.6742]], "relaxed_in": "r²SCAN+rVV10", "starting_structure": "a calculated one from the Alexandria database"}, "ground_state": {"method": "r²SCAN+rVV10", "program": "dft", "energy_above_hull_meV_per_atom": 75, "band_gap_eV": 0.56, "band_gap_with_spin_orbit_eV": 0.51, "magnetic_order": "ferromagnetic", "kind_of_order_is_decided_in_this_method": false}, "notes_on_the_results": {"notes": ["Both edges belong to the majority spin.", "HSE06 with spin–orbit coupling isn't set up here for magnets. The change that the coupling makes in r²SCAN+rVV10 would leave a gap of 1.32 eV, but what it does to this partly filled shell there needn't hold in HSE06.", "The remaining notes are on the crystal's structure and ground state.", "The crystal's relaxation began in space group R3m with 14 atoms in the primitive cell, and didn't keep that symmetry."]}, "run_times": {"this_property": ["HSE06 single point with band energies (14 atoms, 18 k-points, bands at 8 k-points, spin-polarised): 19 min on 16 vCPUs (AMD EPYC).", "PBEsol+U single point, 2 runs (14 atoms, 8 k-points, spin-polarised): 47 s to 6.4 min each on 4 vCPUs (Intel Xeon).", "PBEsol+U search for the lowest filling of the orbitals (14 atoms, 8 k-points, spin-polarised, light settings): 11 min on 4 vCPUs (Intel Xeon).", "HSE06 single point with band energies, with its SCF unconverged, 2 runs (14 atoms, 18 k-points, bands at 8 k-points, spin-polarised): 1.7 to 2.9 min each on 16 vCPUs.", "Together these used 7.6 vCPU-hours."]}}